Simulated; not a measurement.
{"formula": "Cu2MgSiTeSe3", "space_group": "Cm", "property": "band gap", "method": {"name": "HSE06, without phonons or spin–orbit coupling, but for the values that name the coupling", "program": "dft", "known_error": "In our tests on 80 compounds of Cu or Ag, HSE06 missed the measured gap by 0.35 eV on average, and was usually too narrow."}, "notes": ["The change that spin–orbit coupling makes to the gap is from HSE06 made self-consistent with it."], "values": {"band_gap_eV": 1.78, "gap_type": "direct", "valence_top_at": "Γ", "conduction_bottom_at": "Γ", "least_direct_gap_eV": 1.78, "band_gap_with_spin_orbit_eV": 1.7, "least_direct_gap_with_spin_orbit_eV": 1.7}, "structure": {"cell": {"a": 8.221, "b": 8.182, "c": 6.846, "beta": 125.95}, "sites": [["Cu", "4b", 0, 0.2374, 0], ["Mg", "2a", 0.4959, 0, 0.4671], ["Si", "2a", 0.9797, 0, 0.4823], ["Te", "2a", 0.3571, 0, 0.7535], ["Se", "2a", 0.885, 0, 0.7397], ["Se", "4b", 0.3611, 0.2746, 0.2292]], "relaxed_in": "r²SCAN", "starting_structure": "a calculated one from the Open Quantum Materials Database"}, "ground_state": {"method": "r²SCAN", "program": "dft", "energy_above_hull_meV_per_atom": 49, "band_gap_eV": 1.12, "band_gap_with_spin_orbit_eV": 1.08, "magnetic_order": "none"}, "run_times": {"this_property": ["HSE06 single point with band energies (8 atoms, 75 k-points, bands at 4 k-points): 34 s on 16 vCPUs (AMD EPYC).", "HSE06 single point (8 atoms, 3×3×3 k-mesh): 7 s on 16 vCPUs (AMD EPYC).", "HSE06+SOC single point (8 atoms, 3×3×3 k-mesh): 69 s on 16 vCPUs (AMD EPYC).", "Together these used 29 vCPU-minutes."]}}